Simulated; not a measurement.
{"formula": "FrBa2Cr2F11", "space_group": "I4/mmm", "property": "orbital make-up of the electronic states", "method": {"name": "r²SCAN+U (U = 1 eV on Cr), with Löwdin's projections of the states", "program": "our DFT code", "known_error": "In our tests on eleven compounds of Cr to Ni, VASP's U, which acts on other orbitals than our DFT code's, gave the d states 1 to 9 points more of the valence edge, in one made the lowest empty state another band's, and moved the d states' centre up by up to 0.4 eV and the anion's p down by up to 0.6 in the five where those were compared, while another choice of orbitals often changes a share by 10 to 60% of itself."}, "notes": ["Our DFT code projects the states on free atoms' orbitals, made orthogonal by Löwdin's method, and our own script averages over energy, so counts and shares are approximate.", "A shell's centre is the mean energy of the middle 80% of its filled states, over all its element's atoms, and its marks are the means around their 10% and 90% points. Its count includes its share of the bonds, so a formally empty shell has one too.", "What a shell has below the lowest energy that is counted, as in the 2s bands of N, O and F, is left out, so its count can be short.", "Energies are from the valence-band top, and states are counted down to −12 eV, or −17 for Ba 5p. A shell may have gaps between its marks, so its centre is a mean and needn't be a level. Weight in a distant band can pull a mark far out, and the centre too.", "The U lowers the filled states of the shell that it acts on and raises the empty ones, so these figures depend on its size.", "The shares of the highest filled and the lowest empty state are means over any states that are degenerate with them. Those within 0.3 eV can differ, since a flatter band nearby can outweigh that state.", "The rest of the states lies in shells that aren't named, such as most elements' outer s, or in no orbital, as between the atoms. Most metals' empty p shells aren't projected on, so their neighbours' counts and shares take in part of that weight.", "The empty d shell of Ba is projected on for the shares, and not for the counts.", "The d shell of Ba is wide enough to take in part of the neighbours' states, so its weight in the filled states can be too high.", "These states are calculated without spin–orbit coupling, which would split Ba 5p.", "The remaining notes are on the crystal's structure and ground state.", "Nearly all the compounds of Fr from which the hull is built are copies of like elements' compounds, so a missing competing phase is likelier than usual.", "In our tests on five chlorides and bromides, the gap in r²SCAN with a U was up to 1.5 eV too narrow. We have tested no fluoride, whose gap may be several eV too narrow.", "r²SCAN+U can choose the wrong magnetic order, or give one to a crystal that really has none."], "structure": {"cell": {"a": 6.064, "c": 15.19}, "sites": [["Fr", "2a", 0, 0, 0], ["Ba", "4d", 0, 0.5, 0.25], ["Cr", "4e", 0, 0, 0.3728], ["F", "2b", 0, 0, 0.5], ["F", "4e", 0, 0, 0.2478], ["F", "16m", 0.2221, 0.2221, 0.3643]], "relaxed_in": "r²SCAN+U (U = 1 eV on Cr)", "starting_structure": "a guess, made by putting other elements into another crystal's structure, with its cell estimated from like compounds, by learned potentials and a fit to DFT's volumes"}, "values": {"filled_shells": {"Ba 5p": {"electrons_per_atom": 6.0, "centre_eV": -10.51, "lower_mark_eV": -10.6, "upper_mark_eV": -9.5}, "Cr 3d": {"electrons_per_atom": 3.9, "centre_eV": -1.94, "lower_mark_eV": -4.8, "upper_mark_eV": 0.0}, "F 2p": {"electrons_per_atom": 5.7, "centre_eV": -3.4, "lower_mark_eV": -4.8, "upper_mark_eV": -2.4}}, "shares_within_0.3_eV_of_the_valence_band_top_percent": {"Cr 3d": 70, "F 2p": 26, "Ba 5d": 1, "the rest": 3}, "shares_within_0.3_eV_of_the_conduction_band_bottom_percent": {"Cr 3d": 74, "F 2p": 17, "Ba 5d": 1, "the rest": 8}, "shares_of_the_highest_filled_state_percent": {"Cr 3d": 70, "F 2p": 26, "Ba 5d": 1, "the rest": 2}, "shares_of_the_lowest_empty_state_percent": {"Cr 3d": 75, "F 2p": 14, "Ba 5d": 2, "the rest": 9}}, "ground_state": {"method": "r²SCAN+U", "program": "our DFT code", "energy_above_hull_meV_per_atom": 0, "magnetic_order": "antiferromagnetic"}, "notes_on_the_results": {"notes": ["The highest energy at which Ba 5p holds most of the states is −10.32 eV, and the next band begins 4.55 eV above that."]}, "run_times": {"this_property": ["Our DFT code, r²SCAN+U single point with density of states, 2 runs (16 atoms, 5×5×5 k-mesh, 10×10×10 k-mesh for the density of states, spin-polarised): 1.7 to 2.4 min each on 16 vCPUs (Intel Xeon).", "Of these, the runs added for the analysis of the shells (methods run: r²SCAN+U) used 38 vCPU-minutes.", "Of these, the runs added for the analysis of the band edges (methods run: r²SCAN+U) used 27 vCPU-minutes.", "A calculation may also rest on runs that weren't added for it."]}}